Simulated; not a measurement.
{"formula": "Ti4C3N", "space_group": "Pm-3m", "property": "core-level shift in X-ray photoemission", "of": {"line": "C 1s", "reference": "graphite, in space group 194"}, "method": {"name": "r²SCAN without spin–orbit coupling, with a core electron lifted to the Fermi level on one atom in a supercell of 64 atoms, and the valence electrons relaxed (ΔSCF). Our own script subtracts the reference crystal's result", "program": "VASP 6.6.1", "known_error": "In our tests on 43 lines of metals it missed the measured shifts by 0.3 eV on average, and Pd's and Pt's in intermetallics were about 0.6 too high."}, "notes": ["A positive shift is a higher binding energy than the reference's. The initial-state part is from the level's depth in the ground state, and the screening part is positive where the hole is screened less well than in the reference. Satellites, vibrations and surfaces are left out.", "The level's depth is from the crystal's own cell, and the screening part from two runs of the supercell with the same settings, with the hole and without. There the hole's atom is a species of its own, and the others may have softer PAW files.", "The reference was calculated at its measured structure."], "values": {"binding_energy_from_the_fermi_level_eV": 281.71, "binding_energy_shift_eV": -2.69, "initial_state_part_eV": -1.32, "screening_part_eV": -1.38, "counted_from": "the Fermi level", "reference_counted_from": "the Fermi level"}, "structure": {"cell": {"a": 4.301}, "sites": [["Ti", "1a", 0, 0, 0], ["Ti", "3c", 0, 0.5, 0.5], ["C", "3d", 0.5, 0, 0], ["N", "1b", 0.5, 0.5, 0.5]], "relaxed_in": "r²SCAN", "starting_structure": "an ordered model of a disordered alloy, made by putting other elements into a structure from the Materials Project or the Crystallography Open Database and relaxing it with the learned potential PET-OMat"}, "ground_state": {"method": "r²SCAN", "program": "our DFT code", "energy_above_hull_meV_per_atom": 0, "magnetic_order": "none"}, "run_times": {"this_property": ["VASP, r²SCAN ground state with its core levels, 2 runs: 23 s (4 atoms, 7,290 k-points) and 33 s (8 atoms, 1,024 k-points) on 16 vCPUs.", "VASP, r²SCAN ΔSCF core-level binding energy from a ground state and a core-hole run, 2 runs: 6.3 min (96 atoms, 48 k-points) and 8.1 min (64 atoms, 54 k-points) on 16 vCPUs (AMD EPYC).", "Together these used 4.1 vCPU-hours.", "Its runs, timed or not, include those on its reference."]}}